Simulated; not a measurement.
{"material": "amorphous SiO₂/largely crystalline HfO₂ with an oxide layer of 50% Nb and 50% Ti", "family": "dipole layers between amorphous silica and largely crystalline hafnia", "design": {"dopant": "Nb", "codopant": "Ti", "share": 50}, "added_cations_1e14_per_cm2": {"Nb": 3.63, "Ti": 3.63}, "method": "Learned potentials made this structure. NEP89 quenched the two films, and PET-MAD relaxed them, and then, with every mass set to 25 u, melted the middle of the stack at 5000 K, held it at 3200 K for 4.5 ps, cooled it to 1400 K in 9 ps and then to 100 K, and relaxed it. r²SCAN at 500 eV (PAW, Γ point, dipole correction) then relaxed it for up to 12 steps, towards 0.12 eV/Å. Atoms tagged 0 stayed where the potentials put them, and those tagged 2 moved as one body. The undoped stacks' and crystalline oxides' values were calculated beforehand in the DFT code, with the same PAW files. A threshold shift is the vacuum step of a blank, which is the same stack with a layer of HfO₂, less this stack's.", "check_against_measurements": "This method missed its check: for six elements, differences between mean shifts were 0.32 V off, where 0.25 was allowed and predicting no change gives 0.44. That supports a large change's direction, and not its size. The other quantities are unchecked. No measured shift was compared for Nb. Measured with Ti alone, in other stacks: about +0.25 V for 1 nm of its oxide (Maeng et al., Applied Physics Letters 96, 082905, 2010).", "limits": "There is no silicon channel, gate metal or fixed charge, and the layer was put at the interface by hand. The potentials have no explicit long-range electrostatics. PET-MAD's energies favour large dipoles more than r²SCAN's do, so it probably exaggerates differences between layers. The slab's free faces can set its gap. The melt's height is fixed by an assumed volume for each oxide, which the added thickness mostly repeats.", "note": "This is one small glass. Its step scatters from glass to glass by 0.6 to 1.2 V, depending on the layer, so only the mean of many is a prediction. A state's shares are as the DFT code divides it among the atoms, and another division would give other shares.", "zero_of_the_shifts": "The blank only adds HfO₂ to HfO₂, which should shift nothing, yet its vacuum step lies 0.26 ± 0.05 V from that of the stack with no layer, for an unknown cause. So the zero of these shifts is unsure by about that much, and those from the blank were mostly more negative than the measured ones. This layer's mean shift is negative from the blank and positive from the stack with no layer, so the calculation doesn't show which way it moves a threshold.", "threshold_shift_of_all_cells_V": {"mean": -0.101, "standard_error": 0.06, "cells": 127, "mean_from_the_stack_with_no_layer": 0.162}, "r2SCAN": {"vacuum_step_hafnia_less_silica_eV": -1.901, "slab_gap_eV": 3.482, "highest_filled_state_shares": {"O": 0.96, "Si": 0.03, "Hf": 0.01, "Ti": 0.0, "Nb": 0.0}, "lowest_empty_state_shares": {"O": 0.24, "Si": 0.0, "Hf": 0.03, "Ti": 0.46, "Nb": 0.26}, "threshold_shift_V": 0.224, "largest_force_left_eV_per_angstrom": 0.091, "dopants": {"Nb": {"effective_coordination_number": 4.81, "oxygen_bond_angstrom": 1.936, "share_of_its_oxygens_on_Si": 0.06, "share_of_its_oxygens_on_Hf": 0.53}, "Ti": {"effective_coordination_number": 4.62, "oxygen_bond_angstrom": 1.884, "share_of_its_oxygens_on_Si": 0.06, "share_of_its_oxygens_on_Hf": 0.65}}, "Si_O_Si_bridges": 46, "oxygens_on_one_Si": 4, "O_O_bonds": 0}, "structure_from_the_learned_potentials": {"cell_angstrom": [10.5, 10.5, 29.0], "elements": "O O O O Si O O Si Si Si O O Si O O O O Si Si O O O O O Si Si O Si O O O O O Si Si Si O Si Si Si Si O O O O O O Si O O O O O O O O O O Si Si Si O O Si O O Si O O O Si O O O Hf O O Hf O O O Hf O O Hf O Hf Hf O O O O Hf Hf Hf O O O Hf Hf O O O O O O O Hf Hf Hf Hf O O Hf Hf O O O O Hf O O Hf Hf O Hf O Hf O O O Hf O O O O O O Hf O O O O O O O O O O Ti O O O O O Nb O Ti O O Ti Nb Nb Nb O O O O O Ti", "tags": "01001011111001110110111010011010100000000111001001101010000100000110111021211212122221222112111221122222221111111222111112112112121212122222121111111111111111111111111111", "positions_angstrom": [[6.782, 2.084, 7.275], [9.145, 8.171, 10.612], [2.41, 1.189, 8.073], [6.141, 0.869, 5.036], [0.827, 5.378, 12.88], [6.708, 7.78, 6.304], [4.399, 8.91, 14.446], [1.185, 0.294, 11.968], [10.208, 5.243, 9.564], [5.196, 10.156, 11.158], [3.74, 3.977, 13.105], [4.824, 8.987, 5.157], [7.979, 6.825, 6.722], [6.812, 10.483, 11.374], [4.7, 6.389, 9.256], [0.544, 6.571, 10.146], [10.348, 5.186, 7.958], [2.846, 0.281, 9.392], [8.256, 7.205, 9.648], [9.706, 1.882, 7.678], [2.11, 0.781, 10.729], [4.539, 0.411, 12.433], [8.663, 5.649, 9.884], [5.014, 4.557, 7.473], [7.704, 1.221, 10.725], [10.426, 5.354, 6.342], [1.465, 5.712, 5.89], [9.898, 2.958, 11.628], [2.273, 9.309, 9.014], [2.702, 5.34, 8.168], [10.38, 3.744, 10.238], [10.083, 3.88, 5.786], [0.16, 1.576, 12.082], [9.359, 0.531, 8.512], [7.016, 2.098, 5.663], [4.957, 0.007, 5.764], [5.346, 5.989, 5.214], [6.513, 0.741, 8.132], [1.21, 9.049, 7.796], [5.143, 7.518, 5.824], [9.977, 2.309, 6.132], [6.786, 7.344, 10.25], [0.724, 9.229, 11.616], [10.263, 4.127, 12.721], [9.336, 6.486, 5.847], [7.905, 10.429, 8.151], [4.43, 0.234, 9.812], [2.366, 6.455, 7.041], [0.948, 1.643, 5.797], [4.814, 8.58, 11.112], [6.609, 1.577, 9.568], [7.331, 5.355, 6.911], [0.107, 6.838, 12.635], [8.602, 1.874, 5.323], [3.913, 4.111, 10.22], [1.222, 7.476, 7.586], [6.362, 3.542, 5.262], [3.753, 7.246, 6.687], [2.174, 0.802, 6.477], [5.24, 7.082, 10.61], [5.979, 4.816, 6.192], [10.334, 9.829, 8.071], [5.356, 10.391, 7.362], [4.13, 4.898, 8.789], [1.809, 9.721, 6.448], [1.393, 5.287, 14.409], [3.634, 4.822, 11.737], [3.577, 0.885, 5.656], [9.164, 0.759, 10.091], [2.068, 5.29, 11.814], [0.075, 7.742, 11.262], [8.545, 7.534, 8.042], [7.615, 5.536, 22.138], [9.686, 1.636, 20.284], [2.363, 6.655, 22.434], [2.429, 6.867, 20.281], [2.413, 4.13, 20.113], [9.365, 1.404, 22.436], [9.846, 9.432, 19.705], [7.613, 8.062, 21.946], [6.651, 3.913, 19.066], [4.113, 4.072, 23.534], [4.105, 2.815, 21.951], [5.864, 8.028, 23.897], [2.363, 1.406, 22.436], [7.66, 7.7, 18.41], [5.865, 6.654, 22.429], [4.113, 9.321, 23.532], [2.366, 5.221, 23.964], [0.809, 5.757, 18.597], [7.529, 0.24, 19.22], [0.61, 8.062, 21.948], [7.785, 8.928, 19.992], [0.729, 0.419, 19.224], [3.86, 2.575, 19.87], [5.867, 5.22, 23.958], [0.612, 2.812, 21.953], [1.389, 2.311, 15.417], [0.655, 6.147, 16.414], [5.865, 1.404, 22.434], [9.364, 2.777, 23.906], [2.361, 8.028, 23.904], [5.864, 10.468, 23.961], [2.365, 10.47, 23.962], [4.113, 0.289, 22.142], [7.613, 2.812, 21.95], [6.102, 6.59, 20.333], [2.868, 5.337, 18.545], [7.6, 5.694, 19.418], [0.438, 3.532, 20.023], [3.91, 8.317, 19.683], [2.044, 9.286, 19.483], [4.032, 6.935, 18.249], [0.614, 9.317, 23.533], [7.614, 9.316, 23.531], [9.365, 10.467, 23.962], [9.147, 1.652, 15.252], [0.336, 7.96, 17.584], [4.233, 3.786, 18.32], [7.788, 2.295, 19.561], [9.053, 4.177, 19.838], [7.614, 0.287, 22.144], [10.266, 2.779, 16.597], [2.996, 3.819, 14.982], [9.363, 8.025, 23.9], [0.575, 7.668, 19.612], [5.681, 9.33, 20.074], [7.616, 4.07, 23.531], [6.919, 3.098, 15.691], [9.363, 5.219, 23.96], [4.672, 4.552, 15.913], [0.614, 4.069, 23.537], [2.163, 4.736, 16.74], [5.863, 2.78, 23.902], [1.959, 0.296, 13.427], [0.614, 0.286, 22.143], [0.616, 5.534, 22.144], [2.363, 2.779, 23.908], [9.366, 6.653, 22.431], [4.105, 8.064, 21.948], [2.079, 1.565, 20.375], [4.113, 5.538, 22.143], [5.778, 1.706, 20.295], [9.225, 6.89, 20.297], [6.114, 1.694, 17.547], [6.204, 0.503, 14.884], [3.92, 2.02, 14.926], [9.124, 7.366, 15.89], [0.752, 2.512, 18.37], [5.51, 0.285, 18.742], [2.511, 7.344, 16.07], [8.132, 9.891, 16.577], [4.721, 6.063, 11.778], [4.644, 9.309, 17.795], [8.602, 2.168, 17.675], [4.425, 0.353, 14.302], [3.007, 10.235, 15.872], [1.45, 0.389, 15.253], [8.285, 2.497, 11.588], [0.44, 0.208, 17.191], [7.447, 7.205, 16.64], [4.039, 8.32, 16.211], [7.578, 1.211, 16.092], [5.948, 3.85, 17.045], [0.192, 9.533, 14.964], [7.146, 5.474, 17.285], [9.884, 4.65, 16.408], [5.83, 7.528, 15.995], [3.861, 0.939, 18.786], [9.868, 9.176, 16.477]]}, "structure_after_r2SCAN": {"cell_angstrom": [10.5, 10.5, 29.0], "elements": "O O O O Si O O Si Si Si O O Si O O O O Si Si O O O O O Si Si O Si O O O O O Si Si Si O Si Si Si Si O O O O O O Si O O O O O O O O O O Si Si Si O O Si O O Si O O O Si O O O Hf O O Hf O O O Hf O O Hf O Hf Hf O O O O Hf Hf Hf O O O Hf Hf O O O O O O O Hf Hf Hf Hf O O Hf Hf O O O O Hf O O Hf Hf O Hf O Hf O O O Hf O O O O O O Hf O O O O O O O O O O Ti O O O O O Nb O Ti O O Ti Nb Nb Nb O O O O O Ti", "tags": "01001011111001110110111010011010100000000111001001101010000100000110111021211212122221222112111221122222221111111222111112112112121212122222121111111111111111111111111111", "positions_angstrom": [[6.782, 2.084, 7.275], [9.141, 8.115, 10.626], [2.41, 1.189, 8.073], [6.141, 0.869, 5.036], [0.851, 5.304, 12.787], [6.708, 7.78, 6.304], [4.411, 8.71, 14.232], [1.206, 0.242, 11.905], [10.193, 5.197, 9.552], [5.222, 10.101, 11.1], [3.746, 3.786, 12.981], [4.824, 8.987, 5.157], [7.979, 6.825, 6.722], [6.839, 10.41, 11.321], [4.675, 6.383, 9.269], [0.538, 6.517, 10.136], [10.348, 5.186, 7.958], [2.867, 0.259, 9.362], [8.251, 7.17, 9.642], [9.706, 1.882, 7.678], [2.129, 0.77, 10.688], [4.562, 0.397, 12.343], [8.652, 5.611, 9.869], [5.014, 4.557, 7.473], [7.703, 1.189, 10.718], [10.426, 5.354, 6.342], [1.465, 5.712, 5.89], [9.898, 2.896, 11.583], [2.287, 9.292, 9.0], [2.702, 5.34, 8.168], [10.363, 3.679, 10.186], [10.083, 3.88, 5.786], [0.188, 1.53, 12.053], [9.359, 0.531, 8.512], [7.016, 2.098, 5.663], [4.957, 0.007, 5.764], [5.346, 5.989, 5.214], [6.513, 0.741, 8.132], [1.21, 9.049, 7.796], [5.143, 7.518, 5.824], [9.977, 2.309, 6.132], [6.783, 7.294, 10.249], [0.741, 9.185, 11.547], [10.252, 4.091, 12.642], [9.336, 6.486, 5.847], [7.905, 10.429, 8.151], [4.451, 0.18, 9.763], [2.366, 6.455, 7.041], [0.948, 1.643, 5.797], [4.816, 8.533, 11.113], [6.608, 1.571, 9.573], [7.331, 5.355, 6.911], [0.162, 6.787, 12.613], [8.602, 1.874, 5.323], [3.947, 4.048, 10.171], [1.222, 7.476, 7.586], [6.362, 3.542, 5.262], [3.753, 7.246, 6.687], [2.174, 0.802, 6.477], [5.242, 7.035, 10.628], [5.979, 4.816, 6.192], [10.334, 9.829, 8.071], [5.356, 10.391, 7.362], [4.13, 4.898, 8.789], [1.809, 9.721, 6.448], [1.421, 5.116, 14.296], [3.658, 4.731, 11.682], [3.577, 0.885, 5.656], [9.172, 0.75, 10.09], [2.097, 5.212, 11.738], [0.084, 7.695, 11.244], [8.545, 7.534, 8.042], [7.621, 5.169, 21.864], [9.685, 1.307, 20.018], [2.37, 6.288, 22.16], [2.455, 6.53, 20.026], [2.406, 3.78, 19.874], [9.372, 1.036, 22.161], [9.848, 9.114, 19.479], [7.619, 7.695, 21.671], [6.658, 3.598, 18.809], [4.12, 3.704, 23.26], [4.111, 2.448, 21.677], [5.87, 7.661, 23.623], [2.369, 1.039, 22.162], [7.68, 7.405, 18.129], [5.872, 6.287, 22.155], [4.119, 8.953, 23.258], [2.372, 4.854, 23.69], [0.808, 5.466, 18.386], [7.541, -0.094, 18.927], [0.617, 7.694, 21.674], [7.791, 8.605, 19.73], [0.728, 0.098, 18.982], [3.86, 2.24, 19.594], [5.873, 4.852, 23.684], [0.618, 2.445, 21.679], [1.4, 2.066, 15.237], [0.66, 5.884, 16.213], [5.871, 1.037, 22.16], [9.371, 2.409, 23.632], [2.367, 7.661, 23.63], [5.87, 10.101, 23.687], [2.371, 10.103, 23.688], [4.119, -0.078, 21.868], [7.619, 2.445, 21.676], [6.096, 6.246, 20.054], [2.88, 5.037, 18.347], [7.611, 5.376, 19.148], [0.427, 3.22, 19.772], [3.926, 8.001, 19.434], [2.054, 8.96, 19.237], [4.025, 6.641, 17.987], [0.62, 8.95, 23.259], [7.621, 8.949, 23.257], [9.371, 10.1, 23.688], [9.17, 1.433, 14.997], [0.333, 7.682, 17.354], [4.246, 3.498, 18.099], [7.78, 1.965, 19.287], [9.046, 3.855, 19.583], [7.621, -0.08, 21.87], [10.273, 2.546, 16.364], [3.005, 3.563, 14.841], [9.369, 7.658, 23.626], [0.578, 7.354, 19.366], [5.696, 9.011, 19.831], [7.622, 3.703, 23.256], [6.908, 2.829, 15.431], [9.369, 4.852, 23.686], [4.688, 4.352, 15.725], [0.621, 3.701, 23.263], [2.158, 4.45, 16.565], [5.869, 2.412, 23.628], [2.035, 0.175, 13.323], [0.621, -0.082, 21.869], [0.622, 5.167, 21.87], [2.369, 2.412, 23.633], [9.372, 6.286, 22.157], [4.112, 7.697, 21.674], [2.108, 1.193, 20.109], [4.119, 5.171, 21.869], [5.776, 1.359, 20.029], [9.224, 6.564, 20.03], [6.172, 1.424, 17.339], [6.193, 0.25, 14.73], [3.964, 1.796, 14.944], [9.145, 7.089, 15.635], [0.758, 2.205, 18.13], [5.533, -0.034, 18.48], [2.52, 7.091, 15.83], [8.176, 9.633, 16.289], [4.728, 5.986, 11.778], [4.687, 8.989, 17.553], [8.633, 1.886, 17.426], [4.402, 0.155, 14.179], [3.014, 9.951, 15.728], [1.468, 0.135, 15.138], [8.282, 2.45, 11.599], [0.437, -0.098, 16.968], [7.46, 6.877, 16.369], [4.061, 8.026, 15.97], [7.615, 0.961, 15.849], [5.943, 3.551, 16.801], [0.228, 9.298, 14.717], [7.156, 5.17, 17.042], [9.868, 4.406, 16.189], [5.851, 7.222, 15.717], [3.887, 0.649, 18.453], [9.865, 8.88, 16.197]]}, "run_times": ["melt and quench of 2 cells with the learned potential PET-MAD, 64 runs (170 atoms): 3,146 to 6,176 s each on 4 vCPUs (AMD EPYC, Intel Xeon).", "r²SCAN relaxation, 128 runs (170 atoms): 121 to 944 s each on 16 vCPUs (AMD EPYC, Intel Xeon).", "HSE06 single point, 4 runs (170 atoms): 525 to 1,645 s each on 16 vCPUs (AMD EPYC, Intel Xeon)."]}